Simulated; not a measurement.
{"material": "La on α-Ga₂O₃(11-20)", "family": "contacts to zinc oxide and gallium oxide", "design": {"semiconductor": "alpha-Ga2O3", "face": "(11-20)", "contact": "La"}, "name": "La on α-Ga₂O₃(11-20)", "semiconductor": "alpha-Ga2O3", "semiconductor_face": "(11-20)", "contact": "La", "contact_structure": "fcc", "contact_space_group": "Fm-3m", "spin": "none, so any magnetic order is left out", "terminating_element": null, "segregated_element": null, "method": "Periodic cells of alternating semiconductor and contact, each with two interfaces and its own orientation of the contact, which takes the strain. The learned potential PET-MAD chose each cell's endings and arrangement. Our DFT code then relaxed all but the semiconductor's middle in r²SCAN (PAW, 480 eV). A barrier joins r²SCAN's Fermi level to the bulk's HSE06 band edges through the electrostatic potential in that middle, with spin–orbit coupling in the valence edge. It and the interface energy are means of the cell's two interfaces. The interface energy is against the bulk semiconductor and the strained contact, whose strain energy is the learned potential's, at the chemical potentials given, which are in the middle of any range that is left free, and against the pure element for any added atoms. That with no reservoir has each cell at the potentials that favour it least, of those that the two crystals allow. A relaxation has settled once its forces are under 0.12 eV/Å and the next step promises under 0.03 eV, or once they are under 0.35 eV/Å and two steps have gained under 0.03 eV.", "check_against_measurements": {"summary": "This method failed its comparison with measurements on such contacts. Against published electron barriers of 28 contacts on ZnO and β-Ga₂O₃, it was 0.57 eV off (root mean square), and 0.28 eV too low on average. The difference between two contacts was 0.75 eV off, which is worse than the 0.25 eV of predicting none, as it makes barriers vary with the metal far more than measured ones do. Compounds and interface energies are unchecked. That comparison came before the search was made to favour stoichiometric faces, and a rerun of most of its cases was still worse than predicting none. The calculated gaps of ZnO and β-Ga₂O₃ are only 2.50 and 4.19 eV, against a measured 3.35 (as quoted in Allen's thesis, University of Canterbury, 2008) and 4.88 (as quoted by Mock et al., Physical Review B 96, 245205, 2017), so hole barriers are probably too low. So these values are this method's, and aren't known to be a real contact's.", "properties": {}}, "notes": ["every interface is clean and at 0 K; the search lets the outer 3 to 4 Å of each crystal mix, which for a reactive metal can take up most or all of the contact, as that may be only 11 Å thick", "the search is short and can miss the lowest arrangement, and the barriers have no image lowering or band bending", "the k-mesh is shifted to leave out the zone's centre, so states at a band's very edge aren't sampled; a negative barrier means that the Fermi level lies in the band, and its size is rough", "VASP supplied the band edges' small steps from the k-mesh to the true extrema, and the spin–orbit shift", "in choosing the cells, any more or less O than a stoichiometric face has was priced at whichever end of the semiconductor's range of chemical potentials favours it least"], "caution": "Some of these results are doubtful; see the notes after them.", "electron_barrier_eV": -0.31, "hole_barrier_eV": 4.93, "hse06_band_gap_eV": 4.62, "interface_energy_J_per_m2": -7.85, "interface_energy_with_no_reservoir_J_per_m2": -4.28, "values_are": "means over the cells", "cells_without_a_result": 0, "barrier_standard_error_eV": 0.31, "barrier_standard_error_is": "from the difference between a cell's two interfaces", "chemical_potentials_against_the_elements_eV": {"Ga": -2.59, "O": -1.72, "La": 0.0}, "cells": [{"contact_face": "(110)", "contact_strains_percent": [3.8, -5.7], "area_angstrom2": 38.7, "formula": "Ga32La12O58", "electron_barrier_eV": -0.31, "hole_barrier_eV": 4.93, "interface_energy_J_per_m2": -7.85, "rough_electron_barriers_at_the_semiconductors_upper_and_lower_faces_from_the_field_in_its_middle_eV": [-0.62, 0.0], "k_mesh": [6, 4, 1], "largest_force_eV_per_angstrom": 0.193, "relaxation_settled": true, "thickest_mixed_layer_angstrom": 4.5, "contact_atoms": 12, "contact_atoms_over_3.6_angstrom_from_the_semiconductors": 0, "structure_from_the_learned_potential": {"lattice_angstrom": [[5.325, 0.0, 0.0], [0.659, 7.264, 0.0], [2.101, -3.464, 34.602]], "species": ["O", "O", "La", "O", "O", "La", "La", "O", "O", "O", "O", "Ga", "Ga", "Ga", "Ga", "O", "O", "O", "O", "O", "O", "Ga", "Ga", "Ga", "Ga", "O", "O", "O", "O", "O", "O", "Ga", "Ga", "Ga", "Ga", "O", "O", "O", "O", "O", "O", "Ga", "Ga", "Ga", "Ga", "O", "O", "O", "O", "O", "O", "Ga", "Ga", "Ga", "Ga", "O", "O", "O", "O", "O", "O", "Ga", "Ga", "Ga", "Ga", "O", "O", "O", "O", "O", "O", "Ga", "Ga", "Ga", "Ga", "O", "O", "O", "O", "O", "O", "Ga", "Ga", "Ga", "Ga", "O", "O", "O", "La", "La", "O", "O", "O", "La", "La", "La", "O", "O", "La", "La", "La", "La"], "cartesian_positions_angstrom": [[2.476, 4.024, -15.032], [4.476, 7.039, -13.895], [0.797, 0.154, -13.949], [2.178, 1.722, -12.886], [1.93, 6.063, -12.241], [2.05, 3.788, -11.772], [3.913, 7.076, -11.542], [3.988, 4.644, -10.897], [2.744, 1.714, -9.84], [5.472, 6.877, -9.681], [1.178, 4.24, -9.577], [4.603, 4.584, -9.134], [4.177, 1.089, -8.702], [1.457, 2.554, -8.658], [1.613, 6.207, -8.621], [4.781, 2.866, -8.197], [3.324, 5.574, -8.114], [0.955, 0.774, -7.95], [0.566, 5.412, -7.248], [2.218, 2.985, -7.02], [3.571, 0.715, -6.99], [4.403, 6.178, -6.294], [4.056, 2.588, -6.254], [1.967, 4.67, -6.165], [1.671, 1.028, -6.183], [3.902, 4.364, -5.571], [2.486, 6.504, -5.545], [5.519, 1.846, -5.308], [2.837, 1.823, -4.759], [1.201, 4.335, -4.5], [5.14, 6.558, -4.555], [1.357, 2.582, -3.738], [4.298, 1.05, -3.738], [4.627, 4.682, -3.738], [1.687, 6.214, -3.738], [0.873, 0.713, -2.982], [4.781, 2.919, -2.982], [3.157, 5.448, -2.76], [5.819, 5.448, -2.225], [3.536, 0.713, -2.003], [2.119, 2.919, -2.003], [4.349, 6.214, -1.246], [1.965, 4.682, -1.246], [1.635, 1.05, -1.246], [4.019, 2.582, -1.246], [3.865, 4.345, -0.489], [2.449, 6.551, -0.489], [5.49, 1.816, -0.267], [2.827, 1.816, 0.267], [1.203, 4.345, 0.489], [5.111, 6.551, 0.489], [1.357, 2.582, 1.246], [4.298, 1.05, 1.246], [4.627, 4.682, 1.246], [1.687, 6.214, 1.246], [0.873, 0.713, 2.003], [4.781, 2.919, 2.003], [3.157, 5.448, 2.225], [0.494, 5.448, 2.76], [3.536, 0.713, 2.982], [2.119, 2.919, 2.982], [4.349, 6.214, 3.738], [1.965, 4.682, 3.738], [1.635, 1.05, 3.738], [4.019, 2.582, 3.738], [3.863, 4.342, 4.53], [2.474, 6.554, 4.575], [5.493, 1.818, 4.742], [2.839, 1.824, 5.313], [1.247, 4.366, 5.583], [5.132, 6.508, 5.536], [4.329, 1.01, 6.162], [1.335, 2.569, 6.199], [4.61, 4.745, 6.218], [1.767, 6.146, 6.324], [4.781, 2.987, 6.943], [0.873, 0.709, 6.962], [3.222, 5.449, 7.395], [5.818, 5.507, 8.025], [3.593, 0.812, 8.0], [1.954, 2.886, 8.157], [3.786, 2.635, 8.445], [4.248, 6.334, 8.735], [1.363, 0.935, 8.781], [1.035, 4.167, 9.192], [4.763, 3.331, 9.776], [4.363, 6.328, 10.573], [1.852, 4.566, 10.767], [1.229, 6.723, 11.448], [4.022, 4.032, 11.919], [4.628, 2.061, 12.784], [5.261, 5.519, 13.126], [1.214, 0.16, 13.554], [3.454, 0.296, 13.759], [0.662, 2.156, 14.919], [1.166, 5.795, 15.291], [3.069, 1.882, 15.486], [3.686, 6.043, 15.676], [3.534, 3.92, 16.639], [3.383, 0.371, 17.44], [0.816, 5.781, 19.543], [0.712, 2.158, 18.942]]}, "structure_relaxed_in_r2scan": {"lattice_angstrom": [[5.325, 0.0, 0.0], [0.659, 7.264, 0.0], [2.138, -3.342, 34.989]], "species": ["O", "O", "La", "O", "O", "La", "La", "O", "O", "O", "O", "Ga", "Ga", "Ga", "Ga", "O", "O", "O", "O", "O", "O", "Ga", "Ga", "Ga", "Ga", "O", "O", "O", "O", "O", "O", "Ga", "Ga", "Ga", "Ga", "O", "O", "O", "O", "O", "O", "Ga", "Ga", "Ga", "Ga", "O", "O", "O", "O", "O", "O", "Ga", "Ga", "Ga", "Ga", "O", "O", "O", "O", "O", "O", "Ga", "Ga", "Ga", "Ga", "O", "O", "O", "O", "O", "O", "Ga", "Ga", "Ga", "Ga", "O", "O", "O", "O", "O", "O", "Ga", "Ga", "Ga", "Ga", "O", "O", "O", "La", "La", "O", "O", "O", "La", "La", "La", "O", "O", "La", "La", "La", "La"], "cartesian_positions_angstrom": [[2.591, 4.062, -15.282], [4.497, 6.742, -14.271], [0.8, -1.161, -14.551], [3.075, 1.81, -12.712], [1.952, 5.901, -12.387], [2.16, 3.617, -11.565], [4.035, 6.89, -11.848], [3.978, 4.637, -10.79], [2.622, 1.831, -9.794], [5.293, 6.851, -9.631], [1.122, 4.318, -9.459], [4.563, 4.67, -9.038], [4.029, 1.12, -8.756], [1.34, 2.575, -8.595], [1.557, 6.238, -8.646], [4.707, 2.879, -8.137], [3.235, 5.503, -7.91], [0.911, 0.763, -7.914], [0.544, 5.467, -7.189], [2.142, 2.962, -6.943], [3.533, 0.733, -6.972], [4.381, 6.195, -6.283], [4.037, 2.589, -6.262], [1.98, 4.702, -6.198], [1.648, 1.029, -6.186], [3.892, 4.35, -5.508], [2.484, 6.525, -5.474], [5.49, 1.832, -5.255], [2.826, 1.814, -4.709], [1.209, 4.347, -4.479], [5.123, 6.552, -4.508], [1.357, 2.582, -3.738], [4.298, 1.05, -3.738], [4.627, 4.682, -3.738], [1.687, 6.214, -3.738], [0.873, 0.713, -2.982], [4.781, 2.919, -2.982], [3.157, 5.448, -2.76], [5.819, 5.448, -2.225], [3.536, 0.713, -2.003], [2.119, 2.919, -2.003], [4.349, 6.214, -1.246], [1.965, 4.682, -1.246], [1.635, 1.05, -1.246], [4.019, 2.582, -1.246], [3.865, 4.345, -0.489], [2.449, 6.551, -0.489], [5.49, 1.816, -0.267], [2.827, 1.816, 0.267], [1.203, 4.345, 0.489], [5.111, 6.551, 0.489], [1.357, 2.582, 1.246], [4.298, 1.05, 1.246], [4.627, 4.682, 1.246], [1.687, 6.214, 1.246], [0.873, 0.713, 2.003], [4.781, 2.919, 2.003], [3.157, 5.448, 2.225], [0.494, 5.448, 2.76], [3.536, 0.713, 2.982], [2.119, 2.919, 2.982], [4.349, 6.214, 3.738], [1.965, 4.682, 3.738], [1.635, 1.05, 3.738], [4.019, 2.582, 3.738], [3.873, 4.345, 4.496], [2.466, 6.544, 4.535], [5.495, 1.818, 4.706], [2.834, 1.814, 5.269], [1.248, 4.354, 5.533], [5.136, 6.518, 5.484], [4.338, 1.013, 6.16], [1.353, 2.568, 6.231], [4.639, 4.729, 6.21], [1.77, 6.145, 6.33], [4.758, 2.953, 6.902], [0.876, 0.71, 6.942], [3.251, 5.471, 7.326], [5.84, 5.46, 7.893], [3.604, 0.8, 7.973], [1.965, 2.906, 8.136], [3.805, 2.629, 8.47], [4.305, 6.313, 8.663], [1.372, 0.943, 8.808], [1.103, 4.24, 9.229], [4.844, 3.346, 9.745], [4.45, 6.251, 10.446], [1.868, 4.787, 10.773], [1.021, 7.005, 11.623], [3.936, 4.12, 11.851], [4.732, 1.903, 12.533], [5.116, 5.659, 13.176], [1.204, 0.151, 13.83], [3.465, 0.505, 14.263], [0.866, 2.514, 14.317], [1.136, 5.781, 15.336], [2.303, 1.647, 16.13], [3.718, 5.962, 15.872], [3.55, 3.674, 16.557], [3.32, 0.032, 17.803], [0.965, 5.767, 20.105], [0.794, 2.088, 18.17]]}}], "notes_on_the_results": {"notes": ["in cell 1 one or more of the contact's atoms have at least four O neighbours, as in their oxide, which the mixed layer's thickness can miss; the barrier is that of this reacted interface", "in cell 1 the two interfaces together hold much more O than the semiconductor's formula gives, as the search could add and remove atoms; a real contact with less O to draw on could have another barrier", "in cell 1 none of the contact's atoms is clear of the semiconductor's, so the Fermi level is the reacted layer's, which needn't be a metal", "at electron barriers under 0.27 eV the Fermi level is inside r²SCAN's own conduction band, whose electrons may hold the barrier up", "in its cell the two crystals have mixed, so the interface isn't abrupt: the barrier there is that of the mixed layer found, and not of the contact's own crystal and face, and the interface energy includes the heat of that reaction, as far as this thin cell and short search let it go", "the search could add or remove atoms at the chemical potentials given, as if from a reservoir, and the interface energy includes what that gained; had the two crystals been their only source, with pure elements left over, the same cells would give −4.28 J/m², or less if those elements reacted in turn"]}, "run_times": ["structure search with the learned potential PET-MAD (102 atoms): 559 s on 16 vCPUs (AMD EPYC).", "r²SCAN relaxation in our DFT code (102 atoms): 493 s on 16 vCPUs (Intel Xeon).", "r²SCAN single point in our DFT code (102 atoms): 288 s on 16 vCPUs (AMD EPYC)."]}